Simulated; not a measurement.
{"formula": "Nb5Ga3", "space_group": "I4/mcm", "property": "relaxed structure and ground state", "method": {"name": "LAK", "program": "VASP 6.6.1", "in_general": "The crystal is relaxed with density functional theory in VASP, a plane-wave PAW code, using LAK, a meta-GGA functional, with spin. DFT starts from a learned potential's guess (PET-MAD or PET-OMat) where that lies near the starting structure, and from the starting structure too where the guess goes far. A few collinear magnetic orders are tried wherever a moment survives, and the relaxation keeps the starting symmetry unless such an order lowers it. All this is at 0 K, for perfectly ordered crystals, without zero-point energy, spin–orbit coupling, a Hubbard U or long-range dispersion forces. VASP gives the energies, forces and stresses, and our own optimiser moves the atoms and the cell, with the stress corrected for the finite cutoff."}, "structure": {"cell": {"a": 10.457, "c": 5.133}, "sites": [["Nb", "4b", 0, 0.5, 0.25], ["Nb", "16k", 0.076, 0.2211, 0], ["Ga", "4a", 0, 0, 0.25], ["Ga", "8h", 0.1645, 0.6645, 0]], "relaxed_in": "LAK", "starting_structure": "a calculated one from the Alexandria database", "before_relaxation": {"space_group": "I4/mcm", "cell": {"a": 10.311, "c": 5.068}, "sites": [["Nb", "4b", 0, 0.5, 0.25], ["Nb", "16k", 0.0754, 0.2207, 0], ["Ga", "4a", 0, 0, 0.25], ["Ga", "8h", 0.1652, 0.6652, 0]]}}, "values": {"volume_Å3_per_atom": 17.54, "density_g_per_cm3": 7.97, "formation_energy_eV_per_atom": -0.444, "band_gap_eV": 0.0, "magnetic_order": "none"}, "notes_on_the_results": {"notes": ["Relaxed Nb₅Ga₃: space group I4/mcm, 16 atoms in the primitive cell, 17.54 Å³ per atom, 7.97 g/cm³", "Neighbours: Nb1 has 10 Nb (2 at 2.57 and 8 at 3.28 Å) and 4 Ga at 2.75 Å. Nb2 has 6 Ga (2 at 2.76, 2 at 2.78 and 2 at 2.98 Å) and 9 Nb at 3.00 to 3.46 Å. Ga1 has 2 Ga at 2.57 Å and 8 Nb at 2.76 Å. Ga2 has 10 Nb (2 at 2.75, 4 at 2.78 and 4 at 2.98 Å).", "Formation energy: −0.444 eV per atom, from bcc Nb (space group Im-3m) and α-Ga (space group Cmce).", "Magnetism: no moments. No lower state came from starting with parallel spins.", "Band gap (LAK): none, so it is a metal. The density of states at the Fermi level, averaged over about 0.1 eV, is 0.52 per eV per atom."]}, "run_times": {"this_calculation": ["The learned potential PET-MAD, first guess at the structure, which DFT may not use (16 atoms): 9 s on 4 vCPUs (Intel Xeon).", "VASP, LAK single point, 3 runs (16 atoms, light settings): from 9.1 min (24 k-points, spin-polarised) to 19 min (81 k-points, spin-polarised) on 4 vCPUs, summing to 41 min.", "VASP, LAK single point (16 atoms, 160 k-points): 7.4 min on 16 vCPUs (AMD EPYC).", "The learned potential PET-OMat, finite-difference Hessian to precondition DFT's relaxation (16 atoms): 9 s on 4 vCPUs (Intel Xeon).", "VASP, LAK relaxation (16 atoms, 81 k-points, 5 steps): 15 min on 16 vCPUs (Intel Xeon).", "VASP, LAK single point with band energies (16 atoms, 160 k-points, bands at 50 k-points): 10 min on 16 vCPUs (Intel Xeon).", "Together these used 12 vCPU-hours."]}}